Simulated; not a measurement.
{"formula": "Hf4FeNi", "space_group": "I422", "property": "magnetocrystalline anisotropy and orbital moments", "method": {"name": "r²SCAN with spin–orbit coupling, in the projected form, by second variation, summed by tetrahedra", "program": "dft", "known_error": "On 20 ferromagnetic metals in our tests, given their measured structures and orders, it had the measured easy direction for 16 and the anisotropy constant within a factor of two for 10, but another order can reverse its sign. r²SCAN has no unique form for spins that can tilt. On 60 random magnets with small cells, in the DFT code but with smearing, older PAW data and coarser k-meshes, the spin–orbit part in its multicollinear form, which we trust less, differed from the projected form's by a median of 21%, and had the other sign for 6. In the projected form, second variation came within 10% of self-consistent runs for 56 of the 58 of those that had both."}, "notes": ["With so heavy an element, second variation can be a third off a self-consistent result.", "The anisotropy is for 0 K, and includes the dipolar energy. We haven't tested the orbital moments against measurements.", "The remaining notes are on the crystal's structure and ground state.", "r²SCAN puts the magnetic metals Cr, Fe and Co too low in energy beside many of their compounds, so one that has been made can seem unstable, most of all where that element is among its competing phases.", "r²SCAN can give a metal moments that are too large, or that the real one lacks, and can choose the wrong order."], "values": {"anisotropy_constant_MJ_per_m3": 0.32, "anisotropy_energy_meV_per_magnetic_atom": 0.22, "easy_axis": "c", "hard_axis": "[1 −1 0]", "direction_is_clear_of_the_k_point_error": true, "orbital_moments_μB": {"spins along c": {"Hf": -0.02, "Fe": 0.031, "Ni": 0.025}, "spins along [110]": {"Hf": -0.009, "Fe": 0.011, "Ni": 0.01}}}, "structure": {"cell": {"a": 6.273, "c": 5.502}, "sites": [["Hf", "8j", 0.1736, 0.6736, 0.25], ["Fe", "2a", 0, 0, 0], ["Ni", "2b", 0, 0, 0.5]], "relaxed_in": "r²SCAN", "starting_structure": "a calculated one from the Alexandria database"}, "ground_state": {"method": "r²SCAN", "program": "dft", "energy_above_hull_meV_per_atom": 70, "magnetic_order": "antiferromagnetic"}, "notes_on_the_results": {"notes": ["In the calculated order, spins are opposed in half of the Fe–Fe pairs at 5.22 Å and in none at 5.50 Å. The real crystal's pattern can be another.", "Spin–orbit coupling is added to the collinear state by second variation. In r²SCAN the spin moments within atomic spheres are Hf ±0.10 and 0.00; Fe ±1.33; Ni ±0.16 μB.", "The easiest direction is c. Spins along [110] cost 0.215 meV per magnetic atom more, and along [1 −1 0], the hardest, 0.277. The barrier between the first two is K = 0.318 MJ/m³, to within about 0.117 from the k-points and how they are summed. The order has less symmetry than the crystal, and this is for the domain whose spins are reversed by the shortest step along [1 −1 1] and kept by that along [111].", "In meV per magnetic atom, the energy along [110] less that along c is made of +0.058 from spin–orbit coupling in second variation with smearing, +0.157 from removing the smearing and −0.001 from the dipolar fields between the atoms (without a sample's shape). Half the change in each element's spin–orbit energy is Hf −0.056, Fe +0.023, Ni +0.076. That splits what two elements cause together equally between them, and would add up to the first part if second order were exact. The shares leave out what removing the smearing adds, so they are at best a rough guide to which element causes the anisotropy.", "Orbital moments are means over a site's atoms, projected on orthogonalised (Löwdin) atomic orbitals, in second variation, and positive where parallel to the atom's spin.", "The dipolar part is summed over the spin density of the run without spin–orbit coupling. It leaves out each atom's field on itself, taking an atom to be all the points that lie nearest to it. With touching spheres as the atoms, it would be +0.000 meV per magnetic atom, in place of −0.001.", "In its projected form, r²SCAN sees the spin density only along the direction that is being tested, so a tilt of the spins away from that direction has no exchange field.", "By the DFT code's own check, second variation's spin–orbit part may be off even in sign, through terms of higher order in the coupling or too coarse a k-mesh.", "The finest k-mesh has 4,860 points. The directions' energies are summed on it by tetrahedra, which have no smearing but converge more slowly with the k-mesh. The density, the spin and orbital moments and the elements' shares have a Gaussian smearing of 0.1 eV. The PAW data and the cutoff, of 561 eV, are the defaults of the DFT code."]}, "run_times": {"this_property": ["r²SCAN single point (12 atoms, 180 k-points, spin-polarised): 72 s on 8 vCPUs (Intel Xeon).", "NumPy and SciPy, dipolar sum over the spin density: 4 s on 8 vCPUs (Intel Xeon).", "r²SCAN single point with force-theorem magnetic anisotropy, continued from the converged state, 2 runs (12 atoms, 180 k-points, spin-polarised): 7.5 min (1,440-point k-mesh for the non-self-consistent bands) and 19 min (4,860-point k-mesh for the non-self-consistent bands) on 8 vCPUs (Intel Xeon).", "Together these used 3.7 vCPU-hours."]}}